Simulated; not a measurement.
{"formula": "Sr2PdO3", "space_group": "Immm", "property": "dielectric response", "method": {"name": "r²SCAN perturbation theory, at 0 K", "program": "dft", "known_error": "In our tests against measurements, in r²SCAN, electronic permittivities over 5, in transition metals' compounds, were typically 16% too high (12 crystals)."}, "notes": ["In our tests on crystals that have gaps under 1.5 eV and no Pb or Bi, the electronic permittivity was up to 40% off.", "The indices and the reflectance, at normal incidence, hold well below the gap and above the vibrations, and the polarisability is by Clausius and Mossotti's relation. A single permittivity is a mean over directions, and the single index and the reflectance follow from the mean electronic permittivity. The principal indices are listed lowest first, and the birefringence is their spread.", "Tensors have x along a and y in the plane of a and b, and a Born tensor is that of the atom at its site's listed position, with a row for each direction of the field. An element's sites are numbered in the structure's order.", "The listed frequencies are harmonic, at Γ and transverse, with each degenerate set given once, and a negative one is imaginary. Stability away from Γ wasn't calculated."], "caution": "Some of these results are doubtful; see the notes after them.", "structure": {"cell": {"a": 3.533, "b": 4, "c": 12.797}, "sites": [["Sr", "4i", 0, 0, 0.353], ["Pd", "2a", 0, 0, 0], ["O", "2d", 0.5, 0, 0.5], ["O", "4i", 0, 0, 0.1602]], "relaxed_in": "r²SCAN", "starting_structure": "a measured one from the Crystallography Open Database"}, "values": {"static_permittivity": null, "electronic_permittivity": 5.07, "ionic_permittivity": null, "refractive_index": 2.25, "principal_refractive_indices": [2.092, 2.264, 2.388], "birefringence": 0.296, "reflectance_below_the_gap": 0.148, "electronic_polarisability_Å3_per_formula_unit": 12.4, "static_permittivity_tensor": null, "electronic_permittivity_tensor": [[4.38, 0, 0], [0, 5.7, 0], [0, 0, 5.12]], "born_charges_e": [{"site": "Sr", "mean": 2.58, "tensor": [[2.59, 0, 0], [0, 2.4, 0], [0, 0, 2.76]]}, {"site": "Pd", "mean": 1.55, "tensor": [[-0.63, 0, 0], [0, 2.89, 0], [0, 0, 2.37]]}, {"site": "O1", "mean": -2.32, "tensor": [[-1.24, 0, 0], [0, -4.33, 0], [0, 0, -1.4]]}, {"site": "O2", "mean": -2.2, "tensor": [[-1.65, 0, 0], [0, -1.69, 0], [0, 0, -3.25]]}], "infrared_active_frequencies_cm-1": [-89, 139, 180, 183, 241, 246, 316, 464, 624], "permittivity_that_each_adds": null, "other_optical_frequencies_cm-1": [116, 119, 188, 207, 270, 544], "highest_polar_longitudinal_frequency_cm-1": 724}, "ground_state": {"method": "r²SCAN", "program": "dft", "energy_above_hull_meV_per_atom": 0, "magnetic_order": "none"}, "notes_on_the_results": {"notes": ["The least direct gap is only 0.93 eV in r²SCAN, whose gaps are usually too narrow, so the electronic permittivity and the figures that follow from it may be too large. In our tests r²SCAN's ε∞ was 7% above measurement in GaAs, but 29% in Cu₂O, whose band edge has d states.", "The static permittivity is too unsure to count as a result. A vibration at Γ is imaginary, at 89i cm⁻¹, so in r²SCAN the crystal would distort, unless zero-point motion or heat holds it. The ions' response holds only at a minimum. Moving the atoms along the vibration at 89i cm⁻¹ would lower the space group to Imm2. From the electrons and the real vibrations alone, the static permittivity would be 11.3 along a, 14.9 along b and 12.8 along c, with a mean of 13.0.", "The lowest optical vibration's kinetic energy is 52% O, 36% Pd and 12% Sr, and the highest one's 86% O and 14% Pd.", "By site, the lowest vibration's kinetic energy is 49% O1, 36% Pd and 12% Sr.", "The structure's symmetry forbids piezoelectricity.", "The remaining notes are on the crystal's structure and ground state.", "In our tests on compounds of Rh, Ir, Pd, Pt or Au with oxygen or a halogen, so narrow a gap in r²SCAN was typically 45 to 65% narrower than HSE06's, which may itself be too wide."]}, "run_times": {"this_property": ["r²SCAN DFPT Γ-point phonons, permittivity and Born charges with their ground state (6 atoms, 243 k-points, 243-point k-mesh for the density and further k-points of its own for the field's response): 24 s on 16 vCPUs (AMD EPYC)."]}}